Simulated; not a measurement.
{"formula": "Li4GeSiO6", "space_group": "C2", "property": "band gap", "method": {"name": "HSE06, without phonons or spin–orbit coupling, but for the values that name the coupling", "program": "dft"}, "notes": ["HSE06's band edges were sought on its k-mesh, at points where the ground state's bands lie at or near their edges, and where its own levels pointed to a narrower gap. So a place that symmetry doesn't fix is usually taken from those bands, and is only rough.", "Coordinates of k are in the reciprocal axes of the conventional cell."], "structure": {"cell": {"a": 4.838, "b": 8.37, "c": 4.983, "beta": 109.18}, "sites": [["Li", "2a", 0, 0, 0], ["Li", "2a", 0, 0.3201, 0], ["Li", "2a", 0, 0.6677, 0], ["Li", "2b", 0, 0.1609, 0.5], ["Ge", "2b", 0, 0.4939, 0.5], ["Si", "2b", 0, 0.8287, 0.5], ["O", "4c", 0.2089, 0.668, 0.7189], ["O", "4c", 0.2338, 0.8395, 0.2844], ["O", "4c", 0.2451, 0.9754, 0.7176]], "relaxed_in": "r²SCAN", "starting_structure": "a calculated one from the Open Quantum Materials Database"}, "values": {"band_gap_eV": 7.21, "gap_type": "indirect", "valence_top_at": "zone-boundary point k = (0, 1, 0)", "conduction_bottom_at": "Γ", "least_direct_gap_eV": 7.45, "least_direct_gap_at": "near k = (0.06, 0, −0.03)", "band_gap_with_spin_orbit_eV": 7.21}, "ground_state": {"method": "r²SCAN", "program": "dft", "energy_above_hull_meV_per_atom": 43, "band_gap_eV": 6.06, "magnetic_order": "none"}, "notes_on_the_results": {"notes": ["Spin–orbit coupling doesn't change the gap in r²SCAN on this structure, and so is taken not to change HSE06's."], "on_the_method": {"known_error": "In our tests on 19 crystals other than halides to which it gave over 6 eV, HSE06 missed the measured gap, mostly an edge of absorption, by 0.65 eV on average, and was usually too narrow."}}, "run_times": {"this_property": ["HSE06 single point with band energies (12 atoms, 63 k-points, bands at 8 k-points): 13 s on 16 vCPUs (Intel Xeon).", "r²SCAN+SOC single point with band energies (12 atoms, 100 k-points, with a search for the band edges over many further k-points): 26 s on 16 vCPUs (Intel Xeon).", "Together these used 10 vCPU-minutes.", "Of these, the runs added for a study of the band edges with spin–orbit coupling (methods run: r²SCAN+SOC) used 6.9 vCPU-minutes.", "A calculation may also rest on runs that weren't added for it."]}}